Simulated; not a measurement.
{"formula": "La3IrPd2Sn3", "space_group": "P-62m", "property": "Mössbauer parameters", "of": {"nucleus": "119Sn"}, "method": {"name": "r²SCAN", "program": "dft", "known_error": "In our tests its isomer shifts missed 27 measured ones by 0.12 mm/s on average, and its splittings were typically a quarter off, and too large for tin(II)."}, "notes": ["The parameters are for atoms at rest. Velocities are for the γ ray of 23.87 keV. The splitting has the sign of eQVzz, for the excited level's tabulated quadrupole moment Q of −132 mb (Stone, IAEA, INDC(NDS)-0833, 2021).", "The isomer shift is against CaSnO₃ or SnO₂, from the density at the nucleus by a straight line that is fitted to the measured shifts of 27 sites. How well it ranks similar crystals hasn't been tested.", "Spin–orbit coupling is left out, which can move the gradients at and beside Ir and Sn. In our tests it moved some heavy elements' by next to nothing, and Bi's in Bi₂Se₃ by over half."], "values": {"sites": {"Sn": {"isomer_shift_mm_per_s": 1.76, "quadrupole_splitting_mm_per_s": -0.73, "Vzz_1e21_V_per_m2": 8.32, "asymmetry": 0.57, "Vzz_axis": "at right angles to c"}}}, "structure": {"cell": {"a": 7.672, "c": 4.19}, "sites": [["La", "3f", 0.4106, 0, 0], ["Ir", "1a", 0, 0, 0], ["Pd", "2d", "1/3", "2/3", 0.5], ["Sn", "3g", 0.7558, 0, 0.5]], "relaxed_in": "r²SCAN", "starting_structure": "a calculated one from the Open Quantum Materials Database"}, "ground_state": {"method": "r²SCAN", "program": "dft", "energy_above_hull_meV_per_atom": 0, "magnetic_order": "none"}, "notes_on_the_results": {"notes": ["By Löwdin's projections, Sn's valence shell holds 1.36 s and 2.88 p electrons, of which the p orbital along the axis of Vzz holds 0.88 electrons, and the two across it 1.00 each on average. These counts move charge from anions to cations, so they compare only between sites with like neighbours, and to about 0.03 electron. In our tests an imbalance of under 0.2 electron followed the gradient poorly. In a few test crystals an s electron was worth about +3.6 mm/s of shift, and a p electron −0.4."]}, "run_times": {"this_property": ["r²SCAN single point with electric field gradients (9 atoms, 2,420 k-points): 25 s on 16 vCPUs (AMD EPYC).", "r²SCAN single point with electric field gradients (9 atoms, 1,215 k-points): 48 s on 4 vCPUs (AMD EPYC).", "r²SCAN single point (9 atoms, 588 k-points): 50 s on 4 vCPUs (AMD EPYC).", "Together these used 13 vCPU-minutes."]}}